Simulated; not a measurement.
{"formula": "La4Ga2Si5", "space_group": "P2/m", "property": "relaxed structure and formation energy", "method": {"name": "r²SCAN", "program": "dft", "known_error": "On alloys and other crystals with few anions or none in our tests, it missed measured formation enthalpies by 0.05 eV per atom and volumes by 1.5% on average. Its competing phases and elements may have used any of our builds. Put on one zero, their energies agreed within 0.13 meV per atom in nine of ten, but about one magnetic run in fifty ended in another state."}, "notes": ["The hull is built from a list of measured and predicted phases of these elements, in the same method. Most of those were relaxed by a learned potential and then loosely by DFT, which in a few left the potential's cell as it was.", "The states at the Fermi level are averaged over about 0.1 eV.", "A label such as La1 counts that element's sites, in the structure's order.", "The formation energy is relative to double hcp La, α-Ga and diamond Si.", "Our list of phases has no other structure of this formula, so none was compared."], "structure": {"cell": {"a": 7.086, "b": 4.51, "c": 8.089, "beta": 87.83}, "sites": [["La", "2m", 0.2413, 0, 0.6311], ["La", "2m", 0.2621, 0, 0.1307], ["Ga", "2n", 0.4139, 0.5, 0.3731], ["Si", "1b", 0, 0.5, 0], ["Si", "2n", 0.0699, 0.5, 0.3618], ["Si", "2n", 0.396, 0.5, 0.8864]], "relaxed_in": "r²SCAN", "before_relaxation": {"source": "a guess, made by putting other elements into a known structure and scaling its cell", "space_group": "P2/m", "cell": {"a": 7.141, "b": 4.289, "c": 8.433, "beta": 90.73}, "sites": [["La", "2m", 0.2574, 0, 0.6067], ["La", "2m", 0.277, 0, 0.1357], ["Ga", "2n", 0.4155, 0.5, 0.3787], ["Si", "1b", 0, 0.5, 0], ["Si", "2n", 0.0571, 0.5, 0.3425], ["Si", "2n", 0.3778, 0.5, 0.8696]]}}, "values": {"formation_energy_eV_per_atom": -0.704, "energy_above_hull_meV_per_atom": 87, "cohesive_energy_eV_per_atom": 4.77, "band_gap_eV": 0.0, "states_at_fermi_level_per_eV_per_atom": 0.34, "unenhanced_sommerfeld_coefficient_mJ_per_K2_per_mol_of_atoms": 0.8, "density_g_per_cm3": 5.37, "volume_Å3_per_atom": 23.49, "magnetic_order": "none", "dimensions_of_bonding": 3, "is_polar": false, "nearest_neighbours_Å": {"Si–Si": 2.4, "Ga–Ga": 2.43, "La–Si": 3.12}, "neighbours": {"La1": "6 Si (2 at 3.15, 2 at 3.27 and 2 at 3.39 Å), 4 Ga (2 at 3.28 and 2 at 3.32 Å) and 6 La at 3.99 to 4.17 Å [2 more Si at 4.07 Å]", "La2": "8 Si at 3.12 to 3.31 Å, 2 Ga at 3.20 Å and 5 La at 3.91 to 4.07 Å", "Ga": "1 Ga at 2.43 Å, 2 Si at 2.44 and 2.45 Å and 6 La (2 at 3.20, 2 at 3.28 and 2 at 3.32 Å)", "Si1": "4 Si (2 at 2.92 and 2 at 2.99 Å) and 4 La at 3.13 Å", "Si2": "1 Si at 2.41 Å, 1 Ga at 2.44 Å (Si–Si–Ga 110°) and 6 La (2 at 3.15, 2 at 3.20 and 2 at 3.39 Å) [1 more Si at 2.99 Å]", "Si3": "2 Si at 2.40 and 2.92 Å, 1 Ga at 2.45 Å and 6 La (2 at 3.12, 2 at 3.27 and 2 at 3.31 Å)"}, "lowest_mixture_of_other_formulas": [{"formula": "LaGaSi", "space_group": "I4_1md", "share_of_atoms": 0.545, "formation_energy_eV_per_atom": -0.81, "structure_is_from": "the Materials Project"}, {"formula": "La3Si5", "space_group": "P-62c", "share_of_atoms": 0.242, "formation_energy_eV_per_atom": -0.753, "structure_is_by_analogy": true}, {"formula": "La3Si4", "space_group": "Immm", "share_of_atoms": 0.212, "formation_energy_eV_per_atom": -0.783, "structure_is_from": "Alexandria"}], "energy_above_that_mixture_meV_per_atom": 87}, "notes_on_the_results": {"notes": ["DFT reaches this structure both by itself and after a learned potential has taken the relaxation's first steps. No distortion of lower symmetry was looked for, except any that an order of spins or orbitals brings, so the crystal may be unstable against one.", "No lower state came from starting with parallel spins."]}, "run_times": {"relaxation_and_ground_state": ["The learned potential PET-MAD, first guess at the structure, which DFT may not use (11 atoms): 14 s on 4 vCPUs (AMD EPYC).", "r²SCAN single point, 3 runs (11 atoms): from 15 s (144 k-points, light settings) to 21 s (48 k-points, spin-polarised) on 4 vCPUs (AMD EPYC), summing to 55 s.", "r²SCAN single point, 3 runs (11 atoms): from 10 s to 11 s (both of those: 144 k-points, spin-polarised, light settings) on 16 vCPUs (AMD EPYC), summing to 32 s.", "r²SCAN relaxation, 2 runs (11 atoms): 11 s (60 k-points, 6 steps) and 12 s (144 k-points, 5 steps) on 16 vCPUs (AMD EPYC).", "r²SCAN single point with band energies (11 atoms, 168 k-points, bands at 255 k-points): 15 s on 16 vCPUs (AMD EPYC).", "Together these used 23 vCPU-minutes."]}}